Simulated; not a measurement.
{"formula": "MoMn2P", "space_group": "Cmcm", "property": "relaxed structure and formation energy", "method": {"name": "r²SCAN", "program": "dft", "known_error": "On magnetic metals in our tests, it missed measured formation enthalpies by 0.08 eV per atom and volumes by 2% on average. Its competing phases and elements may have used any of our builds. Put on one zero, their energies agreed within 0.13 meV per atom in nine of ten, but about one magnetic run in fifty ended in another state."}, "notes": ["The hull is built from a list of measured and predicted phases of these elements, in the same method. Most of those were relaxed by a learned potential and then loosely by DFT, which in a few left the potential's cell as it was.", "In our tests the cohesive energies of 22 transition metals missed by 0.4 eV per atom on average, and a compound carries its elements' errors in proportion.", "The states at the Fermi level are averaged over about 0.1 eV.", "The formation energy is relative to bcc Mo, antiferromagnetic δ-Mn (lower in r²SCAN than its usual form) and black P (measured enthalpies usually start from red P or else from white P, which lies higher).", "Our list of phases has no other structure of this formula, so none was compared.", "r²SCAN can give a metal moments that are too large, or that the real one lacks, and can choose the wrong order."], "values": {"formation_energy_eV_per_atom": -0.386, "energy_above_hull_meV_per_atom": 29, "cohesive_energy_eV_per_atom": 4.25, "band_gap_eV": 0.0, "states_at_fermi_level_per_eV_per_atom": 0.59, "unenhanced_sommerfeld_coefficient_mJ_per_K2_per_mol_of_atoms": 1.4, "density_g_per_cm3": 7.63, "volume_Å3_per_atom": 12.88, "magnetic_order": "antiferromagnetic", "kind_of_order_is_decided_in_this_method": true, "net_moment_μB_per_formula_unit": 0.0, "dimensions_of_bonding": 3, "is_polar": false, "nearest_neighbours_Å": {"Mn–P": 2.34, "Mo–P": 2.53}, "neighbours": {"Mo": "3 P (1 at 2.53 and 2 at 2.58 Å), 10 Mn (4 at 2.73, 4 at 2.77 and 2 at 3.15 Å) and 2 Mo at 3.35 Å", "Mn": "3 P at 2.34 Å, 4 Mn (1 at 2.57, 2 at 2.70 and 1 at 2.76 Å) and 5 Mo (2 at 2.73, 2 at 2.77 and 1 at 3.15 Å)", "P": "6 Mn at 2.34 Å and 3 Mo (1 at 2.53 and 2 at 2.58 Å)"}, "lowest_mixture_of_other_formulas": [{"formula": "Mn2P", "space_group": "Pnma", "share_of_atoms": 0.75, "formation_energy_eV_per_atom": -0.553, "structure_is_by_analogy": true}, {"formula": "Mo", "share_of_atoms": 0.25}], "energy_above_that_mixture_meV_per_atom": 29}, "structure": {"cell": {"a": 3.348, "b": 8.992, "c": 6.843}, "sites": [["Mo", "4c", 0, 0.0466, 0.25], ["Mn", "8f", 0, 0.3617, 0.0483], ["P", "4c", 0, 0.7654, 0.25]], "relaxed_in": "r²SCAN", "before_relaxation": {"source": "a calculated one from the Alexandria database", "space_group": "Cmcm", "cell": {"a": 3.58, "b": 8.61, "c": 6.28}, "sites": [["Mo", "4c", 0, 0.0592, 0.25], ["Mn", "8f", 0, 0.3639, 0.0492], ["P", "4c", 0, 0.7774, 0.25]]}}, "notes_on_the_results": {"notes": ["DFT reaches this structure both by itself and after a learned potential has taken the relaxation's first steps. No distortion of lower symmetry was looked for, except any that an order of spins or orbitals brings, so the crystal may be unstable against one.", "Through its 3 P, Mo shares edges with 2 Mn, and corners with 6 Mo (Mo–P–Mo 81 to 140°) and 14 Mn. Through its 3 P, Mn shares edges with 1 Mo and 3 Mn, and corners with 7 Mo and 9 Mn (Mn–P–Mn 92 to 137°).", "The Mn₂P in the mixture lies 18 meV per atom below a measured form, which is in space group P-62m (COD 1539073)."]}, "run_times": {"relaxation_and_ground_state": ["The learned potential PET-OMat, first guess at the structure, which DFT may not use (8 atoms): 15 s on 4 vCPUs (AMD EPYC).", "r²SCAN single point, 16 runs: from 8 s (8 atoms, 288 k-points, light settings) to 36 s (16 atoms, 144 k-points, spin-polarised, light settings) on 4 vCPUs (AMD EPYC), summing to 4.9 min.", "r²SCAN single point, 7 runs (spin-polarised): from 7 s (16 atoms, 144 k-points, light settings) to 26 s (16 atoms, 440 k-points) on 16 vCPUs (AMD EPYC), summing to 90 s.", "r²SCAN relaxation, 4 runs (spin-polarised): from 14 s (8 atoms, 192 k-points, 7 steps) to 37 s (16 atoms, 192 k-points, 7 steps) on 16 vCPUs, summing to 1.7 min.", "r²SCAN relaxation (8 atoms, 144 k-points, spin-polarised, 2 steps): 13 s on 4 vCPUs (AMD EPYC).", "r²SCAN single point with band energies (16 atoms, 440 k-points, bands at 210 k-points, spin-polarised): 33 s on 16 vCPUs (AMD EPYC).", "Together these used 81 vCPU-minutes."]}}